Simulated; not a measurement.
{"formula": "Nb2VMn3", "space_group": "P6_3/mmc", "property": "relaxed structure and formation energy", "method": {"name": "r²SCAN", "program": "dft", "known_error": "On magnetic metals in our tests, it missed measured formation enthalpies by 0.08 eV per atom and volumes by 2% on average. Its competing phases and elements may have used any of our builds. Put on one zero, their energies agreed within 0.13 meV per atom in nine of ten, but about one magnetic run in fifty ended in another state."}, "notes": ["A learned potential took the relaxation's first steps, and DFT finished it. No distortion of lower symmetry was looked for, except any that an order of spins or orbitals brings, so the crystal may be unstable against one.", "In our tests the cohesive energies of 22 transition metals missed by 0.4 eV per atom on average, and a compound carries its elements' errors in proportion.", "The states at the Fermi level are averaged over about 0.1 eV.", "The formation energy is relative to bcc Nb, bcc V and antiferromagnetic δ-Mn (lower in r²SCAN than its usual form).", "Our list of phases has no other structure of this formula, so none was compared.", "A non-collinear magnetic order, of which none was calculated, may be lower.", "r²SCAN can give a metal moments that are too large, or that the real one lacks, and can choose the wrong order."], "caution": "Some of these results are doubtful; see the notes after them.", "values": {"formation_energy_eV_per_atom": -0.086, "energy_above_hull_meV_per_atom": 16, "cohesive_energy_eV_per_atom": 4.62, "band_gap_eV": 0.0, "states_at_fermi_level_per_eV_per_atom": 0.79, "unenhanced_sommerfeld_coefficient_mJ_per_K2_per_mol_of_atoms": 1.86, "density_g_per_cm3": 7.63, "volume_Å3_per_atom": 14.56, "magnetic_order": "antiferromagnetic", "kind_of_order_is_decided_in_this_method": true, "net_moment_μB_per_formula_unit": 0.0, "dimensions_of_bonding": 3, "is_polar": false, "nearest_neighbours_Å": {"Mn–Mn": 2.44, "V–Mn": 2.49, "Nb–Mn": 2.9}, "neighbours": {"Nb": "9 Mn (6 at 2.90 and 3 at 2.91 Å), 4 Nb (1 at 2.91 and 3 at 3.10 Å) and 3 V at 2.95 Å", "V": "6 Mn at 2.49 Å and 6 Nb at 2.95 Å [icosahedron]", "Mn": "4 Mn (2 at 2.44 and 2 at 2.58 Å), 2 V at 2.49 Å and 6 Nb (4 at 2.90 and 2 at 2.91 Å) [icosahedron]"}, "shortest_distances_of_other_pairs_Å": {"V–V": 4.0}, "lowest_mixture_of_other_formulas": [{"formula": "NbMn2", "space_group": "P6_3/mmc", "share_of_atoms": 0.5, "formation_energy_eV_per_atom": -0.055, "structure_is_from": "the Materials Project"}, {"formula": "VMn", "space_group": "Pm-3m", "share_of_atoms": 0.333, "formation_energy_eV_per_atom": -0.224, "structure_is_from": "the Materials Project"}, {"formula": "Nb", "share_of_atoms": 0.167}], "energy_above_that_mixture_meV_per_atom": 16}, "structure": {"cell": {"a": 5.023, "c": 7.994}, "sites": [["Nb", "4f", "1/3", "2/3", 0.0682], ["V", "2a", 0, 0, 0], ["Mn", "6h", 0.8285, 0.657, 0.25]], "relaxed_in": "r²SCAN", "before_relaxation": {"source": "a calculated one from the Open Quantum Materials Database", "space_group": "P6_3/mmc", "cell": {"a": 4.923, "c": 7.79}, "sites": [["Nb", "4f", "1/3", "2/3", 0.0606], ["V", "2a", 0, 0, 0], ["Mn", "6h", 0.8285, 0.657, 0.25]]}}, "notes_on_the_results": {"notes": ["The hull is built from a list of measured and predicted phases of these elements, in the same method. Most of those were relaxed by a learned potential and then loosely by DFT, which in a few left the potential's cell as it was. Where a further search of such a phase's structure and magnetic order ended lower and lowers the hull, that result counts.", "In its magnetic order, a distortion strains the crystal by up to 1.2% and shifts atoms by up to 0.05 Å, which is averaged out in the structure that is given."]}, "run_times": {"relaxation_and_ground_state": ["The learned potential PET-OMat, first guess at the structure, which DFT may not use (12 atoms): 7 s on 4 vCPUs (Intel Xeon).", "r²SCAN single point, 3 runs (12 atoms, spin-polarised): from 25 s to 90 s (both of those: 245 k-points, light settings) on 4 vCPUs, summing to 2.5 min.", "r²SCAN relaxation, 4 runs (spin-polarised): from 13 s (12 atoms, 320 k-points, 7 steps) to 78 s (24 atoms, 120 k-points, 8 steps) on 16 vCPUs, summing to 2.5 min.", "r²SCAN single point, 19 runs (12 atoms, light settings): from 9 s to 89 s (both of those: 245 k-points, spin-polarised) on 4 vCPUs, summing to 8.9 min.", "r²SCAN single point, 15 runs (spin-polarised): from 9 s (12 atoms, 245 k-points, light settings) to 61 s (24 atoms, 240 k-points) on 16 vCPUs, summing to 5.9 min.", "r²SCAN single point with band energies (24 atoms, 240 k-points, bands at 137 k-points, spin-polarised): 56 s on 16 vCPUs (AMD EPYC).", "Together these used 3.3 vCPU-hours."]}}